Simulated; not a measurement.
{"what": "The least recoil energy that knocks MgF off a surface, as in sputtering and in the ion step of plasma atomic layer etching", "surface": "bare MgO(100), then modified (O replaced by 2 F: 4 in the cell, or 2.8 per nm²)", "kick": "It's given to the group MgF, led by its Mg, with ligands that it shared with its neighbours, along the outward normal. All its atoms get the same velocity, whereas a real collision usually hits one. Of a recoil of the Mg alone, only 56% would be the motion of the group as a whole, so its threshold could be quite different.", "series": "Other records change the material, its ending, the modifier, its coverage, the kicked atoms or the angle.", "method": "Born–Oppenheimer molecular dynamics in plane-wave PAW DFT, with r²SCAN in VASP, a cutoff of 400 eV and no dipole correction. It has Γ alone, Gaussian smearing of 0.08 eV, whose free energy it follows, and the PAW files F, Mg and O.", "search": "The kicked atoms are given one common velocity, and the rest start still, at 0 K. Velocity Verlet moves them on VASP's forces, with no thermostat and a time step that keeps each move under about 0.1 Å. As bonds stretch, the electrons are solved again from spin-polarised starts, and a lower state is taken. A trial near the threshold then goes back to about where that state became the lower. The energy that it still gains is added to the outward motion of the kicked atoms and their ligands. A trial ends once the leading atom has turned back, or has come clear, with whatever it carries, by 2.5 Å more than the covalent radii's sum and at least 4 Å, or by 0.8 Å less once it's over the whole slab and pulled by under 0.2 eV/Å. One that does neither in 1.6 ps or 700 steps, or that nears the slab's next image, counts as not leaving. One that is clear counts as leaving if it has energy to spare. That is its kinetic energy along the normal, less the binding that remains and the numerical drift of the total energy, of which a hot molecule, or one with atoms that weren't kicked, is charged only its rise's share. The binding comes from the slab and the fragment calculated apart, each neutral and as it stands. Kicks are tried until one that takes it off and one that doesn't lie within 6%. That assumes that a stronger kick never does less, which can fail where the atom runs into others or can take them with it. Where that seemed likely, a weaker kick was tried too.", "limits": "This is one site and one direction, and counts only the first flight. What leaves is taken to be neutral, and the electrons stay in their lowest state that was found. Their total spin is free to change, which a real flight may be too quick for, and would then cost more. There are no vibrations, which would spread the threshold, and no spin–orbit coupling, which would lower it for a heavy open-shell atom. It isn't the ion energy at which sputtering begins, since an ion passes on only part of its energy, and that has to be turned outwards.", "check_against_measurements": "Three thresholds in r²SCAN were checked against electron-beam damage. A threshold's largest part is the energy to free an atom, which was checked by 24 elements' cohesive energies, without zero-point or spin–orbit terms. In r²SCAN those are a mean of 0.36 eV (6%) off, and the differences between elements 0.51 eV (25%), of which 94% have the right sign. The three thresholds meet the marks that were set beforehand, and those differences miss theirs, of 20%. Neither check has a surface of this sort, so it's unchecked.", "slab": "Mg₄₈F₈O₄₄, over 141 Å². The slab was cut from the bulk crystal, with 3 planes, of which the lowest is held. Its back is bare and relaxed. The modified layer is the lowest, in r²SCAN+rVV10 in our DFT code, of those that learned potentials proposed after 13,207 trial structures. A plasma leaves a layer that is less ordered, and often thicker. Its lattice is r²SCAN+rVV10's, from our DFT code. Its free atoms were relaxed in r²SCAN in VASP, to a largest force of 0.03 eV/Å.", "threshold_in_r²SCAN": {"eV": 15.3, "between_eV": [14.84, 15.66], "found": "where the spare energy vanishes, by interpolation", "the_Mg_leaves_just_above_it_as": "MgF", "ratio_to_the_frozen_removal_energy": 1.39}, "doubts": ["Some of these results are doubtful; see the notes after them."], "the_kicked_atoms": {"about": "In r²SCAN, before the kick. Bonds are judged by distance, up to 1.25 times the covalent radii's sum, but none is counted between a compound's cations, and only one for an H on a non-metal. Bader's charges scatter by about 0.1 e between like atoms.", "kicked_mass_Da": 43.3, "depth_of_the_Mg_under_the_highest_atom_Å": 0.0, "bonds_to_the_rest_Å": {"Mg–F": [1.95, 1.95, 1.96], "F–Mg": [1.94]}, "bonds_within_the_group_Å": {"Mg–F": [1.96]}, "Bader_charges_e": {"the_kicked_Mg": 1.74, "the_whole_group": 0.87, "mean_of_the_atoms_that_hold_it": {"F": -0.87, "Mg": 1.7}}, "the_slab's_gap_on_these_k_points_eV": 4.37}, "frozen_removal_energy": {"about": "The energy to take the kicked atoms far away with every atom frozen, theirs and the slab's, as single points on the r²SCAN structure. The slab and the free atoms are each neutral, and each the lowest that a few starting spins led to. The other methods start from r²SCAN's electronic states, and only rVV10 has long-range dispersion. Nothing relaxes, so it's more than a desorption energy.", "eV": {"r²SCAN": 10.97, "r²SCAN+rVV10": 11.14, "PBEsol": 10.33, "RPBE": 9.32, "HSE06": 11.11}, "the_methods": "agree that it costs energy", "spread_eV": 1.81, "spread_%_of_r²SCAN's": 16.5, "moments_in_r²SCAN_μB": {"free MgF": 1, "the slab that is left": 0.9}}, "trials_in_r²SCAN": [{"kick_eV": 14.84, "outcome": "MgF comes clear, but would fall back", "after_fs": 115, "steps_calculated": 84, "highest_rise_of_the_group's_centre_Å": 4.98, "kinetic_energy_along_the_normal_eV": 0.71, "binding_that_remains_eV": 1.24, "spare_eV": -0.51, "gained_by_changes_of_spin_state_eV": 0.03, "drift_of_the_total_energy_%_of_the_kick": -0.2}, {"kick_eV": 15.66, "outcome": "MgF leaves", "after_fs": 105, "steps_calculated": 84, "highest_rise_of_the_group's_centre_Å": 5.15, "kinetic_energy_along_the_normal_eV": 1.5, "binding_that_remains_eV": 1.1, "spare_eV": 0.42, "gained_by_changes_of_spin_state_eV": 0.03, "drift_of_the_total_energy_%_of_the_kick": -0.1}], "the_slowest_flight_that_left": {"about": "In r²SCAN, after the kick of 15.66 eV. The rise, the kinetic energy and the pull are along the normal, for the centre of mass of the kicked atoms with any ligands that hung on them, less any that have broken away. Their moment is that within the PAW spheres, which hold only part of it.", "columns": ["fs", "rise_Å", "kinetic_energy_eV", "the_cell's_potential_energy_eV", "pull_back_eV_per_Å", "moment_μB"], "rows": [[6.51, 0.54, 14.79, 0.88, 2.8, 0.0], [13.23, 1.07, 12.92, 2.65, 4.05, 0.0], [20.01, 1.56, 10.86, 4.31, 4.18, 0.0], [26.69, 2.0, 9.09, 5.41, 3.77, 0.0], [35.38, 2.53, 7.24, 6.25, 3.34, 0.0], [44.93, 3.04, 5.64, 6.73, 2.97, 0.0], [55.77, 3.54, 4.2, 7.68, 2.73, 0.0], [68.11, 4.03, 2.98, 9.21, 2.23, 0.0], [83.94, 4.55, 2.0, 10.49, 1.48, 0.0], [100.04, 5.01, 1.58, 10.17, 0.66, 0.09]], "hardest_pull_eV_per_Å": 4.26, "at_a_rise_of_Å": 1.4, "as_MgF_comes_clear": {"angle_from_the_normal_deg": 29, "kinetic_energy_of_its_sideways_motion_eV": 0.45, "kinetic_energy_of_its_rotation_and_vibration_eV": 2.49, "kinetic_energy_of_the_slab_eV": 1.37, "largest_move_of_an_atom_of_the_slab_Å": 1.23}}, "tests_of_the_method": {"The frozen removal energy in r²SCAN on a shifted 2×2 mesh": {"eV": 10.97, "difference_eV": 0.01, "difference_%": 0.1}, "The frozen removal energy in r²SCAN with harder or semicore PAW files at 600 eV": {"eV": 10.84, "difference_eV": -0.13, "difference_%": -1.1}}, "structure": {"about": "In Å, with atoms counted from 0.", "cell": [[11.866, 0.0, 0.0], [0.0, 11.866, 0.0], [0.0, 0.0, 20.1]], "symbols": ["Mg", "Mg", "Mg", "Mg", "Mg", "Mg", "Mg", "Mg", "Mg", "Mg", "Mg", "Mg", "Mg", "Mg", "Mg", "Mg", "O", "O", "O", "O", "O", "O", "O", "O", "O", "O", "O", "O", "O", "O", "O", "O", "Mg", "Mg", "Mg", "Mg", "Mg", "Mg", "Mg", "Mg", "Mg", "Mg", "Mg", "Mg", "Mg", "Mg", "Mg", "Mg", "O", "O", "O", "O", "O", "O", "O", "O", "O", "O", "O", "O", "O", "O", "O", "O", "Mg", "Mg", "Mg", "Mg", "Mg", "Mg", "Mg", "Mg", "Mg", "Mg", "Mg", "Mg", "Mg", "Mg", "Mg", "Mg", "O", "O", "O", "O", "O", "O", "O", "O", "O", "O", "F", "O", "O", "F", "F", "F", "F", "F", "F", "F"], "positions": [[11.847, 11.859, 2.04], [11.847, 2.96, 2.04], [11.847, 5.926, 2.04], [11.847, 8.892, 2.04], [2.948, 11.859, 2.04], [2.948, 2.96, 2.04], [2.948, 5.926, 2.04], [2.948, 8.892, 2.04], [5.915, 11.859, 2.04], [5.915, 2.96, 2.04], [5.915, 5.926, 2.04], [5.915, 8.892, 2.04], [8.881, 11.859, 2.04], [8.881, 2.96, 2.04], [8.881, 5.926, 2.04], [8.881, 8.892, 2.04], [1.464, 1.476, 2.0], [1.464, 4.442, 2.0], [1.464, 7.408, 2.0], [1.464, 10.375, 2.0], [4.431, 1.476, 2.0], [4.431, 4.442, 2.0], [4.431, 7.408, 2.0], [4.431, 10.375, 2.0], [7.397, 1.476, 2.0], [7.397, 4.442, 2.0], [7.397, 7.408, 2.0], [7.397, 10.375, 2.0], [10.364, 1.476, 2.0], [10.364, 4.442, 2.0], [10.364, 7.408, 2.0], [10.364, 10.375, 2.0], [1.473, 1.462, 4.134], [1.473, 4.457, 4.134], [1.496, 7.44, 4.082], [1.495, 10.344, 4.082], [4.422, 1.461, 4.134], [4.423, 4.457, 4.134], [4.399, 7.44, 4.082], [4.399, 10.343, 4.082], [7.402, 1.481, 4.101], [7.402, 4.438, 4.101], [7.383, 7.417, 4.134], [7.382, 10.366, 4.134], [10.359, 1.481, 4.101], [10.359, 4.438, 4.101], [10.378, 7.417, 4.134], [10.378, 10.367, 4.134], [11.839, 11.867, 4.118], [11.85, 2.959, 4.126], [11.839, 5.917, 4.118], [11.864, 8.892, 4.168], [2.948, 11.842, 4.168], [2.948, 2.959, 4.139], [2.948, 5.942, 4.168], [2.947, 8.892, 4.055], [5.923, 11.866, 4.118], [5.912, 2.959, 4.126], [5.923, 5.918, 4.118], [5.897, 8.892, 4.168], [8.881, 11.856, 4.126], [8.881, 2.959, 4.108], [8.881, 5.928, 4.126], [8.881, 8.892, 4.139], [11.766, 11.939, 6.181], [11.845, 2.959, 6.202], [11.766, 5.844, 6.181], [11.802, 8.892, 6.415], [2.948, 11.902, 6.416], [2.948, 2.959, 6.212], [2.947, 5.881, 6.416], [2.947, 8.892, 8.068], [5.995, 11.939, 6.181], [5.917, 2.959, 6.202], [5.995, 5.844, 6.181], [5.958, 8.892, 6.415], [8.881, 11.861, 6.202], [8.881, 2.959, 6.188], [8.881, 5.923, 6.202], [8.881, 8.892, 6.212], [1.446, 1.471, 6.264], [1.446, 4.448, 6.264], [4.449, 1.471, 6.264], [4.449, 4.448, 6.264], [7.416, 1.494, 6.234], [7.416, 4.424, 6.234], [7.392, 10.393, 6.264], [10.345, 1.494, 6.234], [10.345, 4.424, 6.234], [10.369, 10.393, 6.264], [1.318, 10.521, 6.061], [7.392, 7.391, 6.264], [10.369, 7.391, 6.264], [13.183, 7.262, 6.061], [4.903, 8.892, 8.044], [4.576, 10.521, 6.061], [4.576, 7.262, 6.061], [2.949, 6.938, 8.044], [2.948, 10.847, 8.044], [0.994, 8.892, 8.044]], "held_atoms": [0, 1, 2, 3, 4, 5, 6, 7, 8, 9, 10, 11, 12, 13, 14, 15, 16, 17, 18, 19, 20, 21, 22, 23, 24, 25, 26, 27, 28, 29, 30, 31], "kicked_atoms": [71, 94], "direction_of_the_kick": [0, 0, 1], "moves_of_over_0.2_Å_by_the_end_of_the_trial_at_15.66_eV": {"Mg 67": [0.04, 0.0, 0.64], "Mg 68": [0.02, -0.04, 0.61], "Mg 70": [0.02, 0.02, 0.61], "Mg 71": [0.54, 0.0, 4.48], "Mg 75": [0.18, 0.0, -0.28], "F 90": [0.1, -0.09, 0.37], "F 93": [0.1, 0.08, 0.37], "F 94": [-2.51, 0.0, 6.0], "F 95": [0.07, -0.09, 0.18], "F 96": [0.07, 0.09, 0.19], "F 97": [0.39, -0.58, 0.74], "F 98": [0.39, 0.55, 0.74], "F 99": [-0.89, 0.0, 0.85]}}, "notes_on_the_results": {"doubts": ["At 14.84 eV, MgF came clear with no moment, though it has an odd number of electrons when neutral. So it's probably an ion there, and the binding that remains, 1.24 eV (8% of the kick), includes the cost of making it neutral. As an ion, it may leave after a weaker kick."]}, "run_times": ["r²SCAN relaxation in VASP (100 atoms): 491 s on 16 vCPUs (AMD EPYC).", "single point in VASP (r²SCAN), 8 runs (98 to 100 atoms): 115 to 2,908 s each on 16 vCPUs (AMD EPYC, Intel Xeon).", "single points of a free atom or molecule in VASP, in several spin states (r²SCAN), 4 runs (2 atoms): 45 to 90 s each on 16 vCPUs (AMD EPYC).", "a leg of a r²SCAN trajectory in VASP, 6 runs (100 atoms): 2,680 to 5,003 s each on 16 vCPUs (AMD EPYC, Intel Xeon).", "single points in VASP (r²SCAN, r²SCAN+rVV10, PBEsol, RPBE), 2 runs (98 to 100 atoms): 127 to 647 s each on 16 vCPUs (AMD EPYC).", "single points of a free atom or molecule in VASP, in several spin states (r²SCAN, r²SCAN+rVV10, PBEsol, RPBE) (2 atoms): 149 s on 16 vCPUs (AMD EPYC).", "r²SCAN single point in VASP, with Bader's charges by critic2 (100 atoms): 137 s on 16 vCPUs (AMD EPYC).", "single points in VASP (r²SCAN, HSE06), 2 runs (98 to 100 atoms): 379 to 1,244 s each on 16 vCPUs (AMD EPYC).", "single points of a free atom or molecule in VASP, in several spin states (r²SCAN, HSE06) (2 atoms): 91 s on 16 vCPUs (AMD EPYC)."]}